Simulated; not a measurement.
{"material": "amorphous B₅₃Mg₃₁Si₁₆ oxynitride with 17% N", "family": "silicate glasses and oxynitrides", "design": {"base": "B", "second": "Mg", "second_percent": 31, "third": "Si", "third_percent": 16, "fourth": null, "fourth_percent": 0, "nitrogen": 17}, "nominal_atomic_percent": {"B": 22.91, "Mg": 13.4, "N": 9.65, "O": 47.12, "Si": 6.92}, "method": "One cell of this glass, which learned potentials quenched from the melt and DFT then relaxed. One cell's values scatter about the glass's. Springs kept the hot anions from pairing. So fast a quench leaves more disorder than a real glass has, and the composition may really crystallise or unmix. VASP then calculated the cells in r²SCAN+rVV10 at one k-point, without spin. A cell counts as relaxed if no force is over 0.15 eV/Å. A learned potential proposes how the ions follow a strain or a field, and directions in which it slides are pinned. That can leave one cell's modulus a fifth too high. The moduli are Voigt's averages, an upper bound. Neighbours are counted within 1.32 times the cation's usual distance to its three nearest anions, and their means are over the cations. The mean bond length averages each kind of bond's median. The formation energy is from the elements' crystals and molecules, whose runs had their own cutoff and k-meshes, with no correction. The electrons' responses are plain r²SCAN's. The spectrum is of independent electrons on a finer mesh, with the empty bands raised by HSE06's shift. Tauc's line is fitted where α is 30,000 to 200,000 per cm, and no gap is given where it ends well below the cells' lowest transitions. The index is at 633 nm, from ε∞ in a finite field, with that spectrum's dispersion.", "check_against_measurements": {"summary": "Against measurements on dense films and bulk glasses of oxides and oxynitrides, this method's mean error, and its root-mean-square error in a change, were: density 1% low and 5% (45 cases); Young's modulus 18% low and 21% (29 cases); index 1% high and 3% (34 cases); dielectric constant κ 3% low and 37% (76 cases); Tauc gap 13% low and 23% (31 cases, and 1 with no value). Over amorphous materials of all sorts, they were 1% high and 2% for 50 bond lengths, and 1% high and 13% for 53 coordination numbers. No formation energy or thermal conductivity was compared.", "properties": {"density": {"bar": "met", "least_change_taken_as_resolved": "12%"}, "Young's modulus": {"bar": "missed, with an error in a change of 21% (23% among films), against a bar of 11% and 64% for predicting no change", "least_change_taken_as_resolved": "26%"}, "refractive index": {"bar": "missed, with an error in a change of 4.1% among films, against a bar of 3.5% and 19% for predicting no change", "least_change_taken_as_resolved": "7%"}, "dielectric constant κ": {"bar": "missed, with an error in a change of 37% (45% among films), against a bar of 15% and 90% for predicting no change", "least_change_taken_as_resolved": "57%"}, "Tauc gap": {"bar": "missed, with an error in a change of 23%, against a bar of 9% and 39% for predicting no change", "least_change_taken_as_resolved": "26%"}, "mean bond length": {"bar": "missed, with an error in a change of 2.7% among films, against a bar of 2% and 22% for predicting no change", "least_change_taken_as_resolved": "4%"}, "mean coordination number": {"bar": "missed, with an error in a change of 13% (15% among films), against a bar of 10% and 69% for predicting no change", "least_change_taken_as_resolved": "17%"}}}, "atoms_in_the_cell": {"B": 24, "Mg": 14, "N": 10, "O": 49, "Si": 7}, "density_g_per_cm3": 2.315, "youngs_modulus_gpa": 82.955, "mean_coordination": 3.711, "mean_bond_length_angstrom": 1.687, "formation_energy_ev_per_atom": -2.429, "bulk_modulus_gpa": 62.809, "shear_modulus_gpa": 32.407, "failures": [], "structure_from_the_learned_potential": {"cubic_cell_side_angstrom": 10.729, "positions_angstrom": {"B": [[7.02, 4.491, 8.131], [10.07, 4.489, 8.582], [8.321, 8.292, 8.326], [2.349, 2.674, 9.827], [6.579, 1.057, 9.584], [3.111, 0.277, 1.35], [6.914, 5.535, 4.484], [4.801, 1.191, 0.563], [1.696, 0.16, 9.874], [9.485, 5.838, 3.99], [8.136, 9.459, 1.193], [4.903, 6.22, 5.641], [10.258, 2.044, 3.83], [5.529, 7.004, 0.758], [4.298, 0.971, 6.268], [9.228, 8.084, 3.107], [7.078, 6.748, 6.75], [7.651, 9.104, 5.972], [0.015, 3.135, 10.653], [8.416, 3.568, 4.22], [7.991, 2.811, 6.375], [4.077, 2.666, 2.41], [4.592, 4.968, 3.473], [9.164, 3.157, 1.869]], "Mg": [[5.56, 2.619, 4.892], [10.256, 10.246, 4.915], [1.876, 7.985, 9.943], [6.897, 6.266, 9.793], [0.022, 0.577, 1.329], [0.94, 7.55, 4.691], [0.509, 4.548, 6.059], [8.156, 0.403, 7.762], [8.072, 3.097, 10.272], [1.914, 9.751, 6.859], [3.32, 5.528, 10.114], [7.62, 5.533, 2.136], [2.876, 3.375, 7.365], [4.056, 10.677, 8.904]], "N": [[7.621, 2.724, 5.025], [4.455, 3.435, 3.386], [6.374, 6.285, 5.542], [3.798, 1.789, 1.412], [9.399, 3.04, 3.246], [4.767, 7.964, 1.607], [8.312, 5.031, 4.295], [9.976, 3.867, 9.747], [4.369, 10.525, 0.495], [7.74, 8.012, 6.97]], "O": [[9.203, 10.09, 0.55], [4.112, 9.1, 4.58], [6.837, 6.745, 0.986], [5.996, 0.298, 8.636], [2.399, 7.835, 3.14], [0.305, 0.284, 6.63], [6.649, 9.003, 5.031], [8.184, 3.885, 1.325], [8.427, 10.204, 6.0], [9.956, 5.064, 7.475], [1.862, 0.136, 0.65], [0.226, 0.256, 9.749], [9.03, 9.542, 8.535], [5.881, 1.708, 10.649], [3.105, 3.678, 9.337], [4.234, 2.323, 6.412], [4.18, 5.517, 4.743], [9.17, 6.696, 2.893], [2.425, 6.799, 0.68], [10.482, 0.814, 3.334], [2.958, 10.479, 2.664], [1.534, 9.626, 4.772], [2.593, 6.666, 8.73], [8.174, 7.571, 9.391], [10.029, 2.452, 0.981], [0.062, 2.475, 5.055], [0.969, 2.864, 7.311], [9.092, 2.109, 6.97], [7.168, 3.457, 7.263], [4.298, 6.767, 6.736], [5.259, 0.623, 5.238], [10.684, 5.788, 4.575], [5.746, 10.275, 2.881], [0.059, 8.302, 10.17], [1.34, 2.922, 0.019], [3.613, 0.04, 6.939], [10.006, 8.507, 4.095], [1.77, 7.726, 6.48], [2.261, 5.09, 6.634], [6.88, 9.587, 0.694], [2.269, 9.78, 9.131], [6.125, 5.189, 3.406], [7.004, 5.839, 7.784], [3.881, 5.597, 2.398], [5.003, 6.444, 10.364], [7.891, 1.37, 9.479], [2.511, 1.368, 9.396], [6.891, 4.323, 9.445], [8.384, 8.866, 2.385]], "Si": [[3.329, 7.057, 1.972], [10.727, 1.838, 6.598], [5.414, 9.527, 1.448], [5.489, 9.924, 4.435], [2.694, 6.567, 7.14], [10.017, 9.615, 9.873], [2.735, 9.354, 3.765]]}}, "structure_relaxed_by_dft": {"cubic_cell_side_angstrom": 10.727, "positions_angstrom": {"B": [[6.999, 4.468, 8.137], [10.076, 4.48, 8.565], [8.31, 8.289, 8.329], [2.362, 2.672, 9.833], [6.579, 1.057, 9.584], [3.102, 0.29, 1.357], [6.921, 5.536, 4.485], [4.8, 1.204, 0.569], [1.7, 0.16, 9.872], [9.498, 5.838, 3.985], [8.129, 9.457, 1.192], [4.908, 6.233, 5.637], [10.253, 2.046, 3.831], [5.528, 7.01, 0.753], [4.304, 0.969, 6.273], [9.219, 8.081, 3.11], [7.077, 6.737, 6.75], [7.655, 9.101, 5.976], [0.01, 3.121, 10.633], [8.425, 3.577, 4.214], [7.98, 2.808, 6.385], [4.071, 2.679, 2.413], [4.593, 4.967, 3.468], [9.175, 3.168, 1.864]], "Mg": [[5.578, 2.613, 4.904], [10.259, 10.247, 4.918], [1.868, 7.972, 9.931], [6.896, 6.252, 9.79], [0.017, 0.578, 1.341], [0.935, 7.553, 4.697], [0.512, 4.539, 6.041], [8.153, 0.412, 7.764], [8.076, 3.097, 10.274], [1.906, 9.752, 6.869], [3.323, 5.524, 10.114], [7.626, 5.543, 2.132], [2.888, 3.376, 7.371], [4.06, 10.666, 8.896]], "N": [[7.64, 2.731, 5.029], [4.456, 3.433, 3.405], [6.379, 6.288, 5.542], [3.787, 1.81, 1.408], [9.406, 3.047, 3.24], [4.761, 7.969, 1.602], [8.325, 5.038, 4.309], [9.971, 3.851, 9.727], [4.362, 10.536, 0.503], [7.731, 8.01, 6.974]], "O": [[9.204, 10.089, 0.553], [4.115, 9.099, 4.572], [6.837, 6.751, 0.983], [5.993, 0.3, 8.627], [2.396, 7.839, 3.136], [0.304, 0.282, 6.636], [6.66, 9.007, 5.021], [8.191, 3.902, 1.322], [8.435, 10.203, 6.01], [9.96, 5.057, 7.453], [1.853, 0.134, 0.653], [0.226, 0.264, 9.74], [9.019, 9.547, 8.535], [5.878, 1.714, 10.647], [3.126, 3.677, 9.342], [4.244, 2.325, 6.417], [4.182, 5.545, 4.729], [9.179, 6.694, 2.879], [2.416, 6.801, 0.677], [10.479, 0.811, 3.337], [2.946, 10.49, 2.674], [1.527, 9.617, 4.778], [2.586, 6.647, 8.73], [8.167, 7.568, 9.398], [10.025, 2.437, 0.971], [0.043, 2.479, 5.067], [0.979, 2.863, 7.32], [9.091, 2.112, 6.991], [7.133, 3.421, 7.279], [4.298, 6.779, 6.737], [5.272, 0.619, 5.242], [10.7, 5.79, 4.569], [5.743, 10.282, 2.874], [0.055, 8.307, 10.162], [1.34, 2.922, 0.008], [3.611, 0.037, 6.936], [9.984, 8.504, 4.116], [1.768, 7.725, 6.483], [2.266, 5.083, 6.621], [6.874, 9.59, 0.688], [2.275, 9.771, 9.13], [6.133, 5.186, 3.4], [7.015, 5.82, 7.783], [3.885, 5.595, 2.384], [5.002, 6.453, 10.349], [7.898, 1.362, 9.489], [2.524, 1.363, 9.398], [6.87, 4.307, 9.456], [8.38, 8.865, 2.383]], "Si": [[3.323, 7.057, 1.969], [10.722, 1.84, 6.613], [5.407, 9.532, 1.442], [5.494, 9.921, 4.429], [2.692, 6.56, 7.136], [10.009, 9.623, 9.868], [2.73, 9.358, 3.767]]}}, "run_times": ["melt and quench on the learned potential PET-MAD-S 1.6 (with VASP's single points, to correct its pressure), 6 runs (100 to 104 atoms): 6,019 to 6,120 s each on 4 vCPUs (AMD EPYC).", "r²SCAN+rVV10 relaxation in VASP, 6 runs (100 to 104 atoms): 202 to 439 s each on 16 vCPUs (AMD EPYC, Intel Xeon).", "r²SCAN response to a field in VASP, 4 runs (100 to 104 atoms): 467 to 1,201 s each on 16 vCPUs (AMD EPYC, Intel Xeon).", "r²SCAN+rVV10 force constants in VASP, 4 runs (100 to 104 atoms): 409 to 712 s each on 16 vCPUs (AMD EPYC, Intel Xeon).", "r²SCAN+rVV10 elastic constants in VASP, 5 runs (100 to 104 atoms): 511 to 758 s each on 16 vCPUs (AMD EPYC, Intel Xeon).", "HSE06 levels in VASP, 4 runs (100 to 104 atoms): 110 to 130 s each on 16 vCPUs (AMD EPYC).", "r²SCAN optical spectrum in VASP, 4 runs (100 to 104 atoms): 399 to 550 s each on 16 vCPUs (AMD EPYC, Intel Xeon).", "r²SCAN+rVV10 elastic constants in VASP, with no result: 673 s on 16 vCPUs (Intel Xeon)."]}